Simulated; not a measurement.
{"subject": "Segregation of Zr in place of Al to the (112)[1-10] symmetric tilt boundary of CuAl2 (θ phase)", "series": ["Guests in place of Al at the (112)[1-10] symmetric tilt boundary of CuAl2 (θ phase), in which the guest changes", "Zr in place of Al at the grain boundaries of CuAl2 (θ phase), in which the boundary changes"], "method": "Plane-wave PAW r²SCAN, at a cutoff of 450 eV, with no spin–orbit coupling, zero-point energy or entropy. The periodic cell has 138 sites and one guest for every 0.83 nm² of the boundary, 9.8 Å from its images. Its size is fixed, and its second boundary, whose atoms are held, is 12.1 Å away. The learned potential PET-MAD proposed forms at the boundary from 124 starts. r²SCAN relaxed 7 of those forms, mostly the likeliest to be lowest. The perfect crystal, in a cell of 96 sites, was searched likewise. Throughout, the perfect crystal included, the guest replaces one Al atom. It may prefer another sort of site, which isn't compared here. A guest beside a vacancy wasn't tried, and a large one may lie lower there. Relaxations ran to 0.015 eV/Å, looser than the program's default, on 6 k-points with a Gaussian smearing of 0.25 eV. Each energy is a single point on 31 k-points, at a smearing of 0.15 eV, with a search for lower electronic states, extrapolated to no smearing. In those the program solves a few k-points and interpolates to the rest, which isn't its default, and the search's trials take a coarser mesh. The other cells' meshes are about as dense. The other methods are such single points on r²SCAN's lowest structures, scaled to their own volume of CuAl2: PBEsol (360 eV, lengths × 1.0011) and RPBE (360 eV, lengths × 1.0199). Neighbours are an element's atoms up to 1.25 times as far as its nearest. A Bader charge is left out where the program warned that the basins are ill-defined. A segregation energy is a form's energy less that of the guest's lowest form in the perfect crystal, so a negative one means that the boundary binds it. Whether the guest would dissolve or precipitate isn't tested.", "known_errors": "In our tests on 6 cases in conducting compounds, twice the area moved the lowest segregation energy by 0.03 eV on average (3% of the mean size, and at most 0.05 eV), and the change in the work of separation by 0.02 eV on average (2% of the mean size, and at most 0.03 eV). Harder searches on other potentials found a form over 0.05 eV lower, in the bulk or at the boundary, in 1 of 20 random cases, and on the faces in 1 of 20. The wider cells were of NiAl, RuAl and TiN, the searches were in those, ZrN and TaN, and neither had a silicide or an antisite.", "lab_check": "Too few measurements could be compared to pass or fail our segregation energies in conducting compounds. Against the only one, a loosely measured free energy in NiAl, r²SCAN bound the guest too strongly, by 438% of the measured size.", "clean_boundary": {"method": "r²SCAN", "crystal": "θ phase", "disorientation_deg": 59.03, "energy_J_m2": 0.232, "excess_volume_A": 0.06, "work_of_separation_J_m2": 2.27, "roomiest_hole_radius_A": 2.33, "roomiest_hole_radius_in_the_bulk_A": 1.85, "repeat_in_coincidence_cells": 2, "found_by": "A search of 14,672 trials on interatomic potentials, ranked by the learned PET-MAD, varied the grains' slide, the boundary's number of atoms and its repeat, at the crystal's composition. r²SCAN relaxed the lowest candidates, and this is the lowest of those that ended soundly, or the simplest that ties with it."}, "in_the_perfect_crystal": [{"form": "in place of Al", "r²SCAN": {"site_without_the_guest": {"neighbours": "4 Cu at a mean 2.56 Å and 11 Al at a mean 3.04 Å", "Voronoi_volume_A3": 15.6}, "guest_off_that_site_A": 0.68, "guest_to_neighbours_A": {"Al": [2.79, 2.91, 2.91, 2.91, 2.91, 3.04, 3.04, 3.14, 3.14], "Cu": [2.86, 2.87, 2.87, 2.87]}, "guest_Voronoi_volume_A3": 17.8, "largest_move_of_the_host_A": 0.77, "guest_Bader_charge_e": 1.21}}], "at_the_boundary": [{"form": "in place of Al, 0.9 Å from the plane", "such_places_per_nm2": 1.21, "r²SCAN": {"site_without_the_guest": {"neighbours": "5 Cu at a mean 2.78 Å and 11 Al at a mean 3.05 Å", "Voronoi_volume_A3": 16.0}, "guest_to_neighbours_A": {"Cu": [2.72, 2.79, 2.94, 2.94, 3.07], "Al": [2.8, 2.82, 2.91, 2.91, 2.98, 3.0, 3.05, 3.15, 3.17, 3.24, 3.33]}, "guest_Voronoi_volume_A3": 16.9, "largest_move_of_the_host_A": 0.28, "segregation_energy_eV": -0.3}}, {"form": "in place of Al, 2.8 Å from the plane", "such_places_per_nm2": 1.21, "r²SCAN": {"site_without_the_guest": {"neighbours": "4 Cu at a mean 2.59 Å and 10 Al at a mean 3.00 Å", "Voronoi_volume_A3": 15.8}, "guest_off_that_site_A": 0.52, "guest_to_neighbours_A": {"Cu": [2.78, 2.84, 2.85, 2.91], "Al": [2.81, 2.84, 2.85, 2.91, 2.95, 3.03, 3.03, 3.12, 3.19]}, "guest_Voronoi_volume_A3": 17.6, "largest_move_of_the_host_A": 0.6, "segregation_energy_eV": -0.25}}, {"form": "in place of Al, 1.1 Å from the plane", "such_places_per_nm2": 1.21, "r²SCAN": {"site_without_the_guest": {"neighbours": "3 Cu at a mean 2.55 Å and 10 Al at a mean 2.98 Å", "Voronoi_volume_A3": 15.9}, "guest_to_neighbours_A": {"Cu": [2.65, 2.79, 2.87, 2.94, 3.14], "Al": [2.8, 2.91, 2.92, 2.96, 2.98, 2.98, 3.03, 3.09, 3.12, 3.21, 3.34]}, "guest_Voronoi_volume_A3": 16.8, "largest_move_of_the_host_A": 0.31, "segregation_energy_eV": -0.16}}, {"form": "in place of Al, 2.4 Å from the plane", "such_places_per_nm2": 1.21, "r²SCAN": {"site_without_the_guest": {"neighbours": "4 Cu at a mean 2.57 Å and 10 Al at a mean 2.99 Å", "Voronoi_volume_A3": 15.6}, "guest_off_that_site_A": 0.62, "guest_to_neighbours_A": {"Cu": [2.78, 2.82, 2.87, 2.93, 3.24, 3.47], "Al": [2.83, 2.84, 2.88, 2.94, 2.98, 3.01, 3.02, 3.07, 3.33]}, "guest_Voronoi_volume_A3": 17.7, "largest_move_of_the_host_A": 0.69, "guest_Bader_charge_e": 1.24, "segregation_energy_eV": -0.11}}, {"form": "in place of Al, 1.0 Å from the plane (the roomiest site)", "such_places_per_nm2": 1.21, "r²SCAN": {"site_without_the_guest": {"neighbours": "3 Cu at a mean 2.65 Å and 9 Al at a mean 3.03 Å", "Voronoi_volume_A3": 17.6}, "guest_to_neighbours_A": {"Cu": [2.61, 2.85, 2.94], "Al": [2.81, 2.94, 3.0, 3.0, 3.06, 3.06, 3.08, 3.12, 3.19, 3.22, 3.23, 3.38]}, "guest_Voronoi_volume_A3": 18.3, "largest_move_of_the_host_A": 0.33, "segregation_energy_eV": -0.01}}, {"form": "in place of Al, 2.4 Å from the plane", "such_places_per_nm2": 1.21, "r²SCAN": {"site_without_the_guest": {"neighbours": "5 Cu at a mean 2.64 Å and 10 Al at a mean 3.01 Å", "Voronoi_volume_A3": 15.4}, "guest_to_neighbours_A": {"Cu": [2.7, 2.73, 2.77, 2.84, 2.9], "Al": [2.85, 2.91, 2.93, 2.94, 2.96, 2.99, 2.99, 3.04, 3.26, 3.29]}, "guest_Voronoi_volume_A3": 16.6, "largest_move_of_the_host_A": 0.28, "segregation_energy_eV": 0.02}}, {"form": "in place of Al, 0.7 Å from the plane (the tightest site)", "such_places_per_nm2": 1.21, "r²SCAN": {"site_without_the_guest": {"neighbours": "6 Cu at a mean 2.57 Å and 6 Al at a mean 2.82 Å", "Voronoi_volume_A3": 13.7}, "guest_off_that_site_A": 0.35, "guest_to_neighbours_A": {"Cu": [2.63, 2.64, 2.73, 2.74, 2.84, 3.02], "Al": [2.82, 2.86, 2.87, 2.93, 2.94, 3.13, 3.19, 3.32, 3.37]}, "guest_Voronoi_volume_A3": 16.1, "largest_move_of_the_host_A": 0.52, "segregation_energy_eV": 0.67}}], "lowest_form": {"segregation_energy_eV": {"r²SCAN": -0.3, "PBEsol": -0.39, "RPBE": -0.3}, "agreement": "The methods agree on the sign. In r²SCAN, PBEsol and RPBE the boundary binds the guest. They span 0.09 eV, or 23% of the largest."}, "cohesion": {"method": "The cell is parted at the weakest cut that was found for the clean boundary (others may be as weak) by 13 Å of vacuum, with a dipole correction, and relaxed. The change in the work of separation is the guest's energy on the faces less that in its lowest form at the boundary (Rice and Wang's measure), so a positive one strengthens it and a negative one embrittles it. This is ideal brittle parting, with no plasticity, and it matters only as far as the guest gathers there. r²SCAN relaxed 5 of the potential's forms on the faces.", "lab_check": "Too few measurements could be compared to pass or fail our changes to cohesion in conducting compounds. r²SCAN had the right sign for 0 of 2 guests that mechanical tests find to strengthen NiAl's boundaries, or for 2 of 2 with the guest left where the cut finds it. No other compound was checked.", "doubts": ["Some of these results are doubtful; see the notes after them."], "with_the_guest_in_its_lowest_form_on_or_just_under_either_face": {"form": "in place of Al, 3.2 Å beneath the outermost plane of a face that ends in Al", "r²SCAN": {"site_without_the_guest": {"neighbours": "4 Cu at a mean 2.58 Å and 9 Al at a mean 2.96 Å", "Voronoi_volume_A3": 15.6}, "guest_off_that_site_A": 0.89, "guest_to_neighbours_A": {"Al": [2.68, 2.74, 2.91, 2.93, 2.99, 2.99, 3.02, 3.04, 3.31], "Cu": [2.99, 3.01, 3.03, 3.04, 3.38, 3.39, 3.48, 3.49]}, "guest_Voronoi_volume_A3": 18.1, "largest_move_of_the_host_A": 1.02, "change_in_work_function_eV": -0.03, "segregation_energy_eV": -0.15}, "change_in_work_of_separation_eV_per_guest": {"r²SCAN": 0.15, "PBEsol": 0.3, "RPBE": 0.18}, "at_this_coverage": {"r²SCAN": {"J_m2": 0.03, "percent_of_the_clean_work": 1.3}}, "agreement": "The methods agree on the sign. In r²SCAN, PBEsol and RPBE it raises the work of separation of the boundary. They span 0.15 eV, or 50% of the largest."}, "with_the_guest_left_where_that_cut_finds_it": {"form": "in place of Al, 0.9 Å beneath the outermost plane of a face that ends in Al, though open to the vacuum", "r²SCAN": {"site_without_the_guest": {"neighbours": "2 Cu at a mean 2.51 Å and 6 Al at a mean 2.77 Å"}, "guest_off_that_site_A": 0.5, "guest_to_neighbours_A": {"Cu": [2.6, 2.91], "Al": [2.72, 2.84, 2.89, 2.9, 2.94, 3.03]}, "largest_move_of_the_host_A": 0.45, "guest_Bader_charge_e": 0.96, "change_in_work_function_eV": -0.2, "segregation_energy_eV": 1.51}, "change_in_work_of_separation_eV_per_guest": {"r²SCAN": 1.81, "PBEsol": 1.76, "RPBE": 1.62}, "at_this_coverage": {"r²SCAN": {"J_m2": 0.35, "percent_of_the_clean_work": 15.4}}, "agreement": "The methods agree on the sign. In r²SCAN, PBEsol and RPBE it raises the work of this parting, which isn't the easiest. They span 0.19 eV, or 10% of the largest."}, "notes_on_the_results": {"doubts": ["So its faces are metastable, and the value of a guest that disturbs them is unsure by up to about 0.7 eV."]}}, "structure": {"about": "The lowest form at the boundary, relaxed in r²SCAN, in Å, from the guest outwards. The boundary is normal to z.", "cell": [[8.487, 4.875, 0.0], [0.0, 9.75, 0.0], [0.0, 0.0, 24.134]], "atoms": "Zr 0.00 0.00 0.00; Cu 2.31 1.22 0.77; Cu -2.35 1.27 0.81; Al -2.30 0.48 -1.53; Al 0.92 -2.46 -1.03; Al -0.09 2.43 1.60; Al -0.10 -2.45 1.56; Cu -0.09 1.16 -2.70; Cu -1.68 -2.17 -1.08; Al 1.29 2.46 -1.06; Al 2.54 -1.30 0.94; Al 1.99 -0.21 -2.30; Cu -1.14 2.74 -0.77; Al -2.79 -1.15 0.93; Al 1.26 0.00 2.90; Al -1.39 0.02 2.92; Al -0.67 -1.25 -3.02; Cu 3.97 -0.33 -0.70; Cu 2.08 2.38 2.93; Cu -2.21 -3.69 0.82; Cu 2.02 -2.57 2.96; Cu -2.25 2.40 2.99; Cu -2.20 -2.48 2.98; Cu -0.12 -3.84 -2.78; Al -0.84 3.53 -3.09; Al -0.05 4.80 0.23; Al -3.50 -1.48 -2.96; Al 2.09 2.41 -3.63; Al 2.94 3.71 0.98; Al 2.06 -2.66 -3.58; Al -2.17 0.96 -4.30; Al 4.23 1.12 2.32; Al -0.09 2.33 4.38; Al -4.19 -2.76 -0.60; Al 0.77 -0.15 -5.02; Al -0.10 -2.60 4.37; Cu 4.16 0.98 -2.81; Al -2.18 -4.62 -1.48; Cu -0.03 2.21 -4.97; Cu 2.01 -1.32 5.00; Al 2.10 4.87 -1.82; Al 4.12 -1.23 3.62; Cu -0.04 -2.65 -4.96; Cu -2.20 -1.28 5.05; Al -0.09 -0.04 5.66; Al 1.25 4.79 2.92; Al 2.79 1.11 5.02; Al -1.45 -4.91 2.98; Al -2.99 1.14 5.05; Al 3.43 -0.23 -4.94; Al -2.15 -1.40 -5.62; Al -2.16 -3.95 -4.30; Cu 2.05 5.97 0.73; Cu 2.03 3.55 5.02; Cu -2.24 3.57 5.07; Al 4.18 3.67 3.64; Al -2.94 -6.08 0.97; Cu 4.22 2.17 -4.95; Al 0.75 4.71 -4.97; Al -2.99 -3.73 5.05; Al -2.16 3.48 -5.65; Al 2.09 2.15 -6.40; Al -0.81 1.00 -7.05; Cu -0.04 -1.45 -7.05; Al 2.07 -2.73 -6.38; Cu 2.00 -0.13 7.09; Cu -2.22 -0.11 7.15; Al -0.10 -4.93 5.67; Al 1.22 2.25 7.08; Al 3.42 4.64 -4.95; Al 4.13 6.02 2.24; Al 1.20 -2.63 7.07; Al -1.45 2.31 7.14; Cu 4.18 5.79 -2.81; Al -1.45 -2.56 7.15; Al 4.13 -1.40 6.45; Cu -0.03 3.43 -7.07; Al 4.02 6.77 -0.56; Al -3.51 0.96 -7.02; Al -3.72 -6.38 -2.84; Al 2.10 -0.20 -7.69; Al -0.78 -3.89 -7.06; Al 2.80 5.98 5.03; Cu 4.21 -1.49 -7.02; Al 4.15 3.48 6.45; Al -0.09 -0.22 8.48; Cu 2.01 4.74 7.10; Al -3.50 -3.92 -7.03; Al -2.15 -1.54 -8.46; Cu 4.21 3.39 -7.03; Al 4.13 1.14 7.77; Cu -2.23 -4.97 7.13; Cu -0.01 -0.23 -9.12; Al 2.08 4.68 -7.70; Al -2.15 3.33 -8.46; Al 0.75 2.17 -9.15; Al 2.73 -1.51 8.99; Al 0.75 -2.73 -9.13; Cu 4.19 7.06 -4.93; Cu -2.22 1.12 9.26; Cu 2.07 0.99 9.32; Al -0.11 4.55 8.46; Al -2.89 -1.30 9.25; Al 3.43 2.12 -9.10; Al 2.76 3.40 9.00; Cu 4.22 -0.28 -9.10; Al 3.41 -2.74 -9.10; Al -2.15 0.97 -9.84; Al -0.05 -2.66 9.89; Cu -2.21 -3.78 9.27; Cu -0.04 4.63 -9.18; Al -0.14 2.10 10.17; Al 4.13 6.00 7.77; Al 2.12 -0.39 -10.53; Al -2.17 -3.86 -9.83; Cu 4.21 4.62 -9.09; Al 0.97 -0.41 11.02; Al -0.67 -1.49 -11.07; Cu 2.07 5.83 9.37; Cu -0.05 0.95 -11.36; Al 4.14 1.71 10.54; Al -2.96 -6.21 9.16; Al -0.81 3.28 -11.13; Al 2.08 4.59 -10.51; Cu 3.48 -0.74 11.15; Al -2.12 0.21 11.51; Al -3.65 -1.52 -11.09; Cu -2.09 -2.48 11.42; Al 0.77 4.46 10.99; Cu -0.16 -3.90 -11.38; Cu 4.24 0.92 -11.28; Al 2.04 2.16 -11.86; Cu 3.20 4.23 11.24; Al 2.01 -2.79 -12.05; Al -2.23 -4.93 11.45; Al 4.23 6.53 10.54; Al -3.55 -6.49 -11.07; Cu 4.23 5.79 -11.27"}, "run_times": ["relaxations with the learned potential PET-MAD, which propose the guest's sites, 3 runs (96 to 138 atoms): 84 to 563 s each on 16 vCPUs (AMD EPYC).", "r²SCAN relaxation, 24 runs (96 to 138 atoms): 84 to 1,208 s each on 8 vCPUs (AMD EPYC, AMD EPYC 9755, Intel Xeon).", "r²SCAN single point, with a search for lower electronic states, in the DFT code, 2 runs (96 atoms): 331 to 375 s each on 8 vCPUs (AMD EPYC).", "PBEsol stresses of the perfect crystal, for its lattice, in the DFT code (6 atoms): 51 s on 16 vCPUs (AMD EPYC).", "PBEsol single point, with a search for lower electronic states, in the DFT code, 2 runs (96 atoms): 137 to 158 s each on 8 vCPUs (AMD EPYC).", "RPBE stresses of the perfect crystal, for its lattice, in the DFT code (6 atoms): 49 s on 16 vCPUs (AMD EPYC).", "RPBE single point, with a search for lower electronic states, in the DFT code, 2 runs (96 atoms): 138 to 163 s each on 8 vCPUs (AMD EPYC).", "r²SCAN single point, with a search for lower electronic states, in the DFT code (138 atoms): 32 s on one H100.", "r²SCAN single point, with a search for lower electronic states, in the DFT code, 9 runs (138 atoms): 303 to 1,216 s each on 16 vCPUs (AMD EPYC, AMD EPYC 9755, Intel Xeon).", "PBEsol single point, with a search for lower electronic states, in the DFT code, 3 runs (138 atoms): 160 to 451 s each on 16 vCPUs (AMD EPYC, Intel Xeon 6975P-C).", "PBEsol single point, with a search for lower electronic states, in the DFT code (138 atoms): 16 s on one H100.", "RPBE single point, with a search for lower electronic states, in the DFT code, 3 runs (138 atoms): 281 to 442 s each on 16 vCPUs (AMD EPYC, Intel Xeon, Intel Xeon 6975P-C).", "RPBE single point, with a search for lower electronic states, in the DFT code (138 atoms): 16 s on one H200.", "r²SCAN single point, with a search for lower electronic states, in the DFT code (138 atoms): 51 s on one H200.", "PBEsol single point, with a search for lower electronic states, in the DFT code (138 atoms): 28 s on one H200.", "RPBE single point, with a search for lower electronic states, in the DFT code (138 atoms): 23 s on one H100."]}